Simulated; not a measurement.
{"fragment": "Al(CH3)2Cl", "formula": "AlC2H6Cl", "covered_by": "Cl*, 6 in the cell, or 5.6 a nm²", "face": "RuAl(100)", "about": "Part of a network of reactions for the thermal atomic layer deposition of RuAl on itself. The slab was cut from the crystal at rev-vdW-DF2's lattice (a = 2.993 Å), and is 8.8 Å thick, with its lowest 57% of atoms held and Al outermost. In rev-vdW-DF2 it had the lowest surface energy of 8 endings of 5 low-index faces that aren't polar, each in its smallest cell, at chemical potentials midway between those of the film's equilibria with its two neighbouring solids. In rev-vdW-DF2's tests of this slab with Cl, CO and an adatom, a finer k-mesh than the energies' moved an energy of adsorption by up to 0.02 eV (0.9%), a wider cell (where the site was the same) by 0.02 eV (0.9%), and more held layers by 0.02 eV (1.2%), where the percentages are of those energies' mean size.", "method": "Plane-wave PAW DFT in our DFT code. rev-vdW-DF2 made the structures and vibrations, from starts that learned potentials proposed, and r²SCAN+rVV10, optB88-vdW and RPBE are single points on those structures. optB88-vdW is close kin to rev-vdW-DF2, so their agreement shows little. RPBE has no dispersion, so it binds large fragments too weakly, to the slab and to each other. A star marks what is adsorbed. Energies are electronic, with no zero-point energy unless they say so. PET-MAD ran with D3 dispersion. The slab is Al48Ru36, with its lowest 48 atoms held, in a cell of 1.07 nm² by 27.5 Å, with a dipole correction. Its k-mesh is 2×2 shifted for structures and 3×3 for energies, which are extrapolated from a Gaussian smearing of 0.2 eV. Each energy had a search for lower electronic states. rev-vdW-DF2's also tested for a magnet, and the other methods have spin only where it found one. In a bond or a structure the slab's atoms are marked (s) and the layer's (l), and z is from the slab's highest atom under the layer alone. Atoms count as bonded within 1.22 times the sum of their covalent radii plus 0.1 Å, and hollows of different stacking aren't told apart. Wavenumbers are with the slab held still, so by the reduced mass the stretch of a bond to one of its atoms is too low, by up to about half where that atom is much the lighter. The layer is held still too, so the stretch of a heavy atom's bond to one of its light atoms can be several times too low. The layer's copies are spectators, and whatever the equation names is added to them. Every structure has that same count, which stay whole on the slab but are arranged anew, and its energy is taken against the layer alone, as its own search arranged it, which needn't be the lowest way. What is added can squeeze the spectators into the rest of a small cell, which can cost more than on a wide face at this coverage. Only a metal atom that is added, bare or in a complex, may bond to spectators, and not if one of its ligands is their like. Any other bond to one counts as another species, and so as another step. Whether such a layer would form, or last at a process's temperature, isn't tested here.", "the_layer_alone_in_rev-vdW-DF2": {"copies_by_their_bonds": {"Cl to 1 Al": 3, "Cl to 2 Al": 3}}, "known_errors": ["Against 9 binding energies of H, O and small molecules on Ru, Rh and Ir, derived from measurements, the mean absolute error was 0.33 eV (29% of the mean size) in rev-vdW-DF2, 0.49 (43%) in r²SCAN+rVV10, 0.33 (29%) in optB88-vdW and 0.29 (25%) in RPBE. In rev-vdW-DF2, all of them were too strong. RPBE's error is mostly that of NH₃ and two alkanes, which it binds too weakly or not at all. In rev-vdW-DF2, 7 differences between them of over 0.2 eV (0.61 on average) were 25% off, and 100% had the right sign. So rev-vdW-DF2 missed our pass mark (0.2 eV and 25%, with differences under 50% off and 85% right in sign). Trends between faces are barely tested. No measured case had a halogen, a precursor or a large ligand, or was on Mo or a compound.", "In all 26 whole reactions that were checked against tabulated enthalpies (of metal halides, carbonyls and RuO₄), all four methods put the way from the gaseous precursor to the film too far uphill, by a mean 1.6 to 1.9 eV a molecule (47% to 57% of the mean size). Their spread doesn't show this error, and how it's shared among the steps is unknown.", "That check is of clean faces. Among spectators only two values were checked, water's binding among O on Ru and CO's barrier to burning among O on Rh (with 0.44 of a layer, against the measured 0.5), and the mean absolute error was 0.18 eV (20% of the mean size) in rev-vdW-DF2, 0.33 (37%) in r²SCAN+rVV10, 0.18 (21%) in optB88-vdW and 0.27 (30%) in RPBE. These are too few for a pass.", "A lower arrangement may exist. A fragment that is no step's reactant has seldom had such a start.", "Of 161 random states and tops on covered faces, a search twice as long from another seed found one lower by over 0.1 eV for 29 (18%), by 1.12 eV at most, and only a higher one for 25. It found one for 1 of the 2 that had none.", "In 14 random cases with no spin in the narrower cells, VASP's r²SCAN+rVV10 gave the saddles' heights over their two ends within 0.008 eV of this program's on average (1.0% of their mean size), and 0.04 eV at worst."], "search": "The learned potential PET-MAD relaxed 56 starts, and then 32 changes to the lowest. The starts brought the free molecule down onto the layer or into a hole in it, or took its poses from the clean face, so a lower form may lie behind a barrier. Some were set aside, as it bonded to a spectator (23 starts). Another learned potential relaxed the lowest again. DFT relaxed 7 of the proposed structures.", "reaction": "Al(CH3)2Cl(g) → Al(CH3)2Cl*", "its_energy_eV": {"covered": {"rev-vdW-DF2": -1.74, "r²SCAN+rVV10": -2.08, "optB88-vdW": -1.73, "RPBE": -0.08, "range": "2.00 eV, 142% of their mean size (0.35 eV without RPBE)", "signs": "agree"}, "clean": {"rev-vdW-DF2": -1.77, "r²SCAN+rVV10": -1.95, "optB88-vdW": -1.79, "RPBE": -0.88}}, "rise_from_the_clean_face_eV": {"rev-vdW-DF2": 0.03, "r²SCAN+rVV10": -0.13, "optB88-vdW": 0.06, "RPBE": 0.81, "range": "0.94 eV, 365% of their mean size (0.19 eV without RPBE)", "signs": "differ"}, "in_rev-vdW-DF2": {"bonded": "Al to 4 Al and 1 Ru; C to 1 Al (×2); Cl to 1 Al", "bonded_on_the_clean_face": "Al to 4 Al and 1 Ru; C to 1 Al; Cl to 1 Al", "bonds_to_the_slab_Å": {"Al1–Al(s)": [2.5, 2.61, 2.83, 3.04], "Al1–Ru(s)": [2.64], "C2–Al(s)": [2.34], "C6–Al(s)": [2.19], "Cl10–Al(s)": [2.47]}, "own_bonds_Å": {"Al1–C2": 2.02, "Al1–C6": 2.09, "Al1–Cl10": 2.24}, "bader_charge_e": -0.27, "bader_charges_e": {"Al1": 2.16, "C2": -0.96, "C6": -0.98, "Cl10": -0.84}, "work_function_eV": {"the_layer_alone": 5.76, "with_it": 5.34}, "wavenumbers_cm-1": "95 129 164 179 184 218 225 247 260 279 317 402 475 498 564 581 663 702 1219 1237 1360 1371 1378 1390 2876 2895 2900 2945 3006 3008", "to_the_nearest_spectators_Å": ["H5–Cl(l) 2.46", "H9–Cl(l) 2.60", "H7–Cl(l) 2.74"], "structure_Å": "Al1 0.00 0.00 1.40; C2 -1.73 -0.65 2.22; H3 -2.32 0.21 2.56; H4 -1.20 -1.08 3.11; H5 -2.42 -1.49 2.02; C6 0.05 1.99 2.04; H7 1.10 2.31 2.19; H8 -0.29 1.57 3.01; H9 -0.59 2.88 1.98; Cl10 2.01 -0.47 2.26; Ru(s) 0.18 -0.30 -1.21; Al(s) 2.38 0.06 -0.13; Al(s) -1.99 -0.78 -0.10; Al(s) 0.59 -2.53 -0.18; Al(s) -0.22 1.97 -0.13; Cl(l) -3.75 -3.57 2.05; Cl(l) -3.18 3.03 2.06; Cl(l) 3.79 2.79 2.11"}, "run_times": ["a search for a fragment's layers with the learned potential PET-MAD (104 atoms): 2,814 s on 16 vCPUs (AMD EPYC).", "anneals by molecular dynamics, and relaxations with a learned potential, and not DFT (90 atoms): 114 s on one shared H100.", "relaxations with a learned potential, and not DFT, 2 runs (90 to 100 atoms): 1 to 2 s each on one shared H100.", "rev-vdW-DF2 relaxation of a slab in our DFT code, 12 runs (90 to 100 atoms): 58 to 526 s each on 16 vCPUs (AMD EPYC, Intel Xeon).", "rev-vdW-DF2 single point on a slab in our DFT code, with a search for lower electronic states, 5 runs (90 to 100 atoms): 28 to 667 s each on 16 vCPUs (AMD EPYC, Intel Xeon).", "a search for a fragment's poses with the learned potential PET-MAD (94 atoms): 673 s on 16 vCPUs (AMD EPYC).", "a search for a fragment's poses among spectators with the learned potential PET-MAD (100 atoms): 723 s on 16 vCPUs (AMD EPYC).", "r²SCAN+rVV10 single point on a slab in our DFT code, with a search for lower electronic states, 2 runs (90 to 100 atoms): 253 to 551 s each on 16 vCPUs (Intel Xeon).", "optB88-vdW single point on a slab in our DFT code, with a search for lower electronic states, 2 runs (90 to 100 atoms): 83 to 140 s each on 16 vCPUs (Intel Xeon).", "RPBE single point on a slab in our DFT code, with a search for lower electronic states, 2 runs (90 to 100 atoms): 25 to 37 s each on 16 vCPUs (AMD EPYC).", "rev-vdW-DF2 force constants of an adsorbate by finite differences in our DFT code, 2 runs (100 atoms): 409 to 559 s each on 16 vCPUs (AMD EPYC)."]}